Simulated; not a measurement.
{"formula": "Cs2AgAlCl6", "space_group": "P-3m1", "property": "Bader charges", "method": {"name": "r²SCAN+rVV10, with Bader's analysis of the density", "program": "our DFT code", "known_error": "In our tests on over 100 crystals, our DFT code's and VASP's mean charges of an element differed by 0.01 e in the median, and by about 0.3 e at most, in perchlorates, where our DFT code's match a calculation with all the electrons."}, "notes": ["A Bader charge is not an oxidation state: in a salt it's usually smaller, and in an alloy it also counts how the atoms share the space.", "Our own script averages the atoms' charges, and gives any maximum of the density on a bond between two like atoms of a non-metal or metalloid to those atoms.", "The remaining notes are on the crystal's structure and ground state.", "r²SCAN+rVV10 puts Cu's and Ag's filled d levels too high, so such a compound's gap is typically 1 to 2 eV too narrow, and can close."], "caution": "The crystal's structure or ground state is in some doubt; see the notes after the results.", "values": {"mean_charges_e": {"Cs": 0.88, "Ag": 0.59, "Al": 2.47, "Cl": -0.8}, "mean_basin_volumes_Å3": {"Cs": 37.7, "Ag": 19.2, "Al": 4.2, "Cl": 30.0}}, "structure": {"cell": {"a": 7.08, "c": 6.44}, "sites": [["Cs", "2d", "1/3", "2/3", 0.2431], ["Ag", "1a", 0, 0, 0], ["Al", "1b", 0, 0, 0.5], ["Cl", "6i", 0.1578, 0.8422, 0.7073]], "relaxed_in": "r²SCAN+rVV10", "starting_structure": "a calculated one from the Alexandria database"}, "ground_state": {"method": "r²SCAN+rVV10", "program": "our DFT code", "energy_above_hull_meV_per_atom": 20, "magnetic_order": "none"}, "notes_on_the_results": {"notes": ["The remaining notes are on the crystal's structure and ground state.", "Another structure of this formula, one from the Materials Project in space group Fm-3m, lies 16 meV per atom below the crystal."]}, "run_times": {"this_property": ["Our DFT code, r²SCAN+rVV10 single point with Bader charges (10 atoms, 162 k-points): 30 s on 4 vCPUs (Intel Xeon)."]}}